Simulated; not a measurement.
{"fragment": "CH3N", "formula": "CH3N", "face": "η₂-CuAl(001)", "about": "Part of a network of reactions for the thermal atomic layer deposition of CuAl on itself. The slab was cut from the crystal at rev-vdW-DF2's lattice (a = 12.064, b = 4.085, c = 6.914 Å), and is 11.3 Å thick, with its lowest 70% of atoms held and Al and Cu outermost. That cell is monoclinic, with β = 124.9°. In rev-vdW-DF2 it had the lowest surface energy of 43 endings of 6 low-index faces that aren't polar, each in its smallest cell, at chemical potentials midway between those of the film's equilibria with its two neighbouring solids. In rev-vdW-DF2's tests of this slab with Cl, CO and an adatom, a finer k-mesh than the energies' moved an energy of adsorption by up to 0.02 eV (1.6%), a wider cell (where the site was the same) by 0.01 eV (1.1%), and more held layers by 0.05 eV (3.6%), where the percentages are of those energies' mean size. The film is taken to be this form of the crystal, though it may grow in another, or be amorphous.", "method": "Plane-wave PAW DFT. rev-vdW-DF2 made the structures and vibrations, from starts that learned potentials proposed, and r²SCAN+rVV10, optB88-vdW and RPBE are single points on those structures. optB88-vdW is close kin to rev-vdW-DF2, so their agreement shows little, and RPBE has no dispersion, so it binds large fragments too weakly. A star marks what is adsorbed. Each fragment is alone in its cell on a clean face, where a film that grows is crowded and rough. Energies are electronic, with no zero-point energy unless they say so. The slab is Al60Cu55, with its lowest 80 atoms held, in a cell of 1.23 nm² by 27.5 Å, with a dipole correction. Its k-mesh is 2×2 shifted for structures and 3×3 shifted for energies, which are extrapolated from a Gaussian smearing of 0.2 eV. Each energy had a search for lower electronic states. rev-vdW-DF2's also tested for a magnet, and the other methods have spin only where it found one. Free molecules and solids were relaxed in rev-vdW-DF2 too, in cells and meshes of their own, and each method has one cutoff for them and the slab. Atoms count as bonded within 1.22 times the sum of their covalent radii plus 0.1 Å, and hollows of different stacking aren't told apart. Wavenumbers are with the slab held still, so by the reduced mass the stretch of a bond to one of its atoms is too low, by up to about half where that atom is much the lighter.", "search": "The learned potential PET-MAD relaxed 40 starts, which were made by docking it at random sites. It then tried 16 changes to the lowest. Another learned potential relaxed 96 more starts. DFT relaxed 3 of the proposed structures.", "known_errors": ["Against 9 binding energies of H, O and small molecules on Ru, Rh and Ir, derived from measurements, the mean absolute error was 0.33 eV (29% of the mean size) in rev-vdW-DF2, 0.49 (43%) in r²SCAN+rVV10, 0.33 (29%) in optB88-vdW and 0.29 (25%) in RPBE. In rev-vdW-DF2, all of them were too strong. RPBE's error is mostly that of NH₃ and two alkanes, which it binds too weakly or not at all. In rev-vdW-DF2, 7 differences between them of over 0.2 eV (0.61 on average) were 25% off, and 100% had the right sign. So rev-vdW-DF2 missed our pass mark (0.2 eV and 25%, with differences under 50% off and 85% right in sign). Trends between faces are barely tested. No measured case had a halogen, a precursor or a large ligand, or was on Mo or a compound.", "A random 75 early fragments were searched again, about three times as hard and from another seed. In rev-vdW-DF2 that found a state over 0.1 eV lower (3% of a mean formation energy) in 6 of them, by at most 0.8 eV. The larger ones among them had had about 50 to 65 starts on PET-MAD, where later ones have 112."], "first_starts_that_became_something_else_on_PET-MAD": {"HCN* + 2 H*": 1}, "formation_energy_eV": {"reaction": "CH4(g) + NH3(g) → CH3N* + 2 H2(g)", "rev-vdW-DF2": 0.57, "r²SCAN+rVV10": 0.88, "optB88-vdW": 0.37, "RPBE": 1.22, "range": "0.85 eV, 112% of their mean size (0.51 eV without RPBE)", "signs": "agree"}, "in_rev-vdW-DF2": {"bonded": "N to 2 Al", "bonds_to_the_slab_Å": {"N5–Al(s)": [1.88, 1.89]}, "own_bonds_Å": {"C1–H2": 1.12, "C1–H3": 1.1, "C1–H4": 1.1, "C1–N5": 1.45}, "bader_charge_e": -1.45, "bader_charges_e": {"C1": 0.33, "H2": -0.05, "H3": -0.01, "H4": -0.01, "N5": -1.72}, "work_function_eV": {"clean": 4.09, "with_it": 4.16}, "largest_move_of_a_slab_atom_Å": 0.6, "wavenumbers_cm-1": "73 158 180 238 372 510 1015 1070 1104 1382 1409 1429 2644 2911 2950", "poses_and_their_eV_above_it_on_the_structures_mesh": [["N to 2 Al", 0.0], ["N to 2 Al", 0.02], ["N to 2 Al and 1 Cu", 0.06]], "structure_Å": "C1 0.00 0.00 2.57; H2 -1.09 0.00 2.29; H3 0.15 0.90 3.20; H4 0.15 -0.89 3.21; N5 0.88 0.01 1.41; Al(s) 0.89 1.47 0.23; Al(s) 1.09 -1.52 0.32"}, "run_times": ["a search for a fragment's poses with the learned potential PET-MAD (120 atoms): 333 s on 16 vCPUs (Intel Xeon).", "relaxations with a learned potential, and not DFT (120 atoms): 13 s on one shared H100.", "rev-vdW-DF2 relaxation of a slab, 4 runs (115 to 120 atoms): 106 to 180 s each on 16 vCPUs (AMD EPYC, Intel Xeon).", "rev-vdW-DF2 single point on a slab, with a search for lower electronic states, 4 runs (115 to 120 atoms): 61 to 696 s each on 16 vCPUs (AMD EPYC, Intel Xeon).", "r²SCAN+rVV10 single point on a slab, with a search for lower electronic states, 2 runs (115 to 120 atoms): 171 to 660 s each on 16 vCPUs (AMD EPYC, Intel Xeon).", "optB88-vdW single point on a slab, with a search for lower electronic states, 2 runs (115 to 120 atoms): 53 to 266 s each on 16 vCPUs (AMD EPYC, Intel Xeon).", "RPBE single point on a slab, with a search for lower electronic states, 2 runs (115 to 120 atoms): 43 to 78 s each on 16 vCPUs (AMD EPYC, Intel Xeon).", "rev-vdW-DF2 force constants of an adsorbate by finite differences in the DFT code (120 atoms): 1,132 s on 16 vCPUs (AMD EPYC)."]}